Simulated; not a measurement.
{"material": "amorphous Ta₄₁Si₃₆Y₁₃Ti₁₀ oxynitride with 31% N", "family": "silicate, aluminate and oxynitride glasses", "design": {"Al": 0, "Mg": 0, "Sr": 0, "La": 0, "Y": 13, "Sc": 0, "Ta": 41, "Ti": 10, "nitrogen": 31}, "nominal_atomic_percent": {"Ta": 14.37, "Si": 12.62, "Y": 4.56, "Ti": 3.5, "O": 44.81, "N": 20.13}, "method": "A learned potential (a NEP fitted to r²SCAN) cooled 14 melts of about 399 atoms from 3598 K at 7 K/ps in LAMMPS. Its dynamics became unstable in 2 more. Anions were kept from pairing in the melts, and any percentage of N in the name is of the anions. The densities and neighbours are the potential's, at 300 K, over the 14 that stayed amorphous. The mean coordination counts the anions around a cation, which lie within 2.1 Å of Si, 2.6 Å of Ta, 2.55 Å of Ti and 3 Å of Y, or 0.1 Å more for nitrogen. The neighbours are counted in the same way. The rest are means over small cells, which the potential quenched faster. r²SCAN in the DFT code relaxed the atoms without spin, in a cell whose volume the potential had set, and HSE06 was run on the result. A gap lies between a cell's highest filled and lowest empty levels at Γ, so tail and defect states count. The formation energy is from the elements' crystals and O₂ and N₂ molecules, with no correction. The quench is many orders of magnitude faster than any real melt's, and the glass has no hydrogen or pores, so a deposited film may be denser or lighter. This composition may crystallise, unmix or lose nitrogen when it is really melted.", "check_against_measurements": {"summary": "This method's density was compared with 56 measurements on bulk silicate, aluminate and oxynitride glasses, of which 23 were new after the potential's last refit. It was 4% low on average and 11% low at worst, in the only glass with Ta, and a change between two glasses was off by 3.7% (root mean square). Only one glass had Ti, and every one with nitrogen also had Mg, Sr, Sc, Y or La. The number density is the same quantity over the known mean mass, so it has the same errors. No deposited film was compared, and nor was any gap, formation energy or coordination number.", "properties": {"density": {"bar": "met", "least_change_taken_as_resolved": "8%"}, "number density": {"bar": "met", "least_change_taken_as_resolved": "8%"}}}, "density_g_per_cm3": {"mean": 5.466, "standard_error": 0.026}, "atoms_per_nm3": {"mean": 72.712, "standard_error": 0.336}, "mean_coordination": {"mean": 5.02, "standard_error": 0.015}, "formation_energy_ev_per_atom": {"mean": -2.406, "standard_error": 0.009}, "r2scan_gap_ev": {"mean": 2.368, "standard_error": 0.082}, "hse06_gap_ev": {"mean": 3.332, "standard_error": 0.078}, "each_glass_density_g_per_cm3": [5.696, 5.433, 5.312, 5.422, 5.485, 5.528, 5.417, 5.493, 5.505, 5.464, 5.555, 5.439, 5.455, 5.316], "neighbours": {"Si": {"O": {"number": 2.579, "distance_angstrom": 1.641}, "N": {"number": 1.425, "distance_angstrom": 1.719}}, "Ta": {"O": {"number": 3.198, "distance_angstrom": 2.02}, "N": {"number": 2.206, "distance_angstrom": 2.029}}, "Ti": {"O": {"number": 3.362, "distance_angstrom": 1.96}, "N": {"number": 1.699, "distance_angstrom": 2.007}}, "Y": {"O": {"number": 5.114, "distance_angstrom": 2.372}, "N": {"number": 1.48, "distance_angstrom": 2.508}}}, "small_cells": {"asked": 6, "relaxed": 6, "with_hse06": 6, "whose_relaxation_ended_early": 0, "with_crystalline_order": 0}, "run_times": ["a learned potential's quench at 7 K/ps in LAMMPS, 4 melts to a run, 4 runs (399 to 400 atoms): 3,602 to 4,398 s each on 4 vCPUs (AMD EPYC).", "a learned potential's quench of 6 small cells in LAMMPS (80 atoms): 183 s on 4 vCPUs (AMD EPYC).", "r²SCAN relaxation, 6 runs (77 to 80 atoms): 41 to 115 s each on 16 vCPUs (AMD EPYC, Intel Xeon).", "r²SCAN single point, 6 runs (77 to 80 atoms): 7 to 14 s each on 16 vCPUs (AMD EPYC, Intel Xeon).", "HSE06 single point, 6 runs (77 to 80 atoms): 20 to 33 s each on 16 vCPUs (AMD EPYC, Intel Xeon)."]}